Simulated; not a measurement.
{"formula": "YRh3Si2", "space_group": "P6/mmm", "property": "electron–phonon coupling and superconductivity", "method": {"name": "An attempt at harmonic phonons and their coupling to the electrons by linear response in r²SCAN, without spin–orbit coupling", "program": "dft", "known_error": "In our tests, several metals that have been made had an imaginary phonon in PBEsol, and of the 48 that didn't, three had one in r²SCAN."}, "notes": ["The remaining notes are on the crystal's structure and ground state.", "A real form can lie above another if it is made at high pressure or temperature. DFT can also misrank two forms, as r²SCAN puts rutile above anatase, and hcp Co above bcc."], "caution": "The crystal's structure or ground state is in some doubt; see the notes after the results.", "values": {"electron_phonon_coupling_lambda": null, "superconducting_temperature_K": null}, "structure": {"cell": {"a": 5.495, "c": 3.638}, "sites": [["Y", "1a", 0, 0, 0], ["Rh", "3g", 0.5, 0, 0.5], ["Si", "2c", "1/3", "2/3", 0]], "relaxed_in": "r²SCAN", "starting_structure": "a calculated one from the Materials Project"}, "ground_state": {"method": "r²SCAN", "program": "dft", "energy_above_hull_meV_per_atom": 48, "magnetic_order": "none"}, "notes_on_the_results": {"notes": ["No value is given. In r²SCAN it has an imaginary harmonic phonon, of 16.0i meV at q = (0.33, 0, 0.5) in the reciprocal axes of the cell that is given. The crystal may distort, or be held by its atoms' own motion, or the functional may be wrong. In that phonon, Si has 62% of the atoms' mean square displacement and Rh 35%. That displacement is 65% in the plane of a and b and 35% along c. Of the mean square motion between Si and its nearest neighbours (Rh), nearly all is across the bonds.", "The remaining notes are on the crystal's structure and ground state.", "The crystal lies 48 meV per atom above another structure of this formula, one from the Materials Project in space group Imma."]}, "run_times": {"this_property": ["r²SCAN single point, 2 runs (6 atoms): 6 s (175 k-points) and 11 s (1,134 k-points) on 4 vCPUs (Intel Xeon).", "r²SCAN relaxation (6 atoms, 490 k-points, 4 steps): 10 s on 4 vCPUs (Intel Xeon).", "r²SCAN relaxation (6 atoms, 1,134 k-points, 4 steps): 9 s on 16 vCPUs (Intel Xeon).", "r²SCAN DFPT electron–phonon coupling with its ground state, Boltzmann resistivity and Eliashberg equations, stopped early after an imaginary phonon (6 atoms, 288 k-points, 36-point q-mesh): 58 s on 60 vCPUs (Intel Xeon).", "Together these used 62 vCPU-minutes."]}}